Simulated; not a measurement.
{"formula": "Mn(AsF6)2", "space_group": "I-42d", "property": "refractive index and optical absorption", "method": {"name": "r²SCAN+U by independent particles, moved to HSE06's gap, without excitons, local fields, phonons or spin–orbit coupling", "program": "dft", "known_error": "We have no test on magnets, and in our tests on 54 other crystals with direct gaps over 1.2 eV, it missed the refractive index measured below the gap by 3% on average."}, "notes": ["In a magnet one shift for all transitions is crude, and those within an ion's own shell, which colour many such crystals, are missing.", "The onsets share the error of HSE06's gap. We have no test on such salts of divalent manganese, and in our tests on ten ionic halides without moments, to which it gave 4 to 6 eV, HSE06 was 1.1 to 2.6 eV narrower than the measured band gap.", "The remaining notes are on the crystal's structure and ground state.", "In our tests on five chlorides and bromides, the gap in r²SCAN with a U was up to 1.5 eV too narrow. We have tested no fluoride, whose gap may be several eV too narrow.", "r²SCAN+U can choose the wrong magnetic order, or give one to a crystal that really has none."], "caution": "The crystal's structure or ground state is in some doubt; see the notes after the results.", "structure": {"cell": {"a": 7.496, "c": 15.316}, "sites": [["Mn", "4a", 0, 0, 0], ["As", "8c", 0, 0, 0.2185], ["F", "16e", 0.0405, 0.1514, 0.8672], ["F", "16e", 0.0445, 0.1605, 0.7068], ["F", "16e", 0.0634, 0.2287, 0.2158]], "relaxed_in": "r²SCAN+U (U = 1.7 eV on Mn)", "starting_structure": "a measured one from the Crystallography Open Database"}, "values": {"refractive_index_at_long_wavelengths": 1.41, "electronic_permittivity": 1.98, "refractive_index_at_589_nm": 1.41, "refractive_index_at_589_nm_by_polarisation": {"across c": 1.41, "along c": 1.42}, "birefringence_at_long_wavelengths": 0.007, "birefringence_at_589_nm": 0.007, "abbe_number": 82, "onset_of_direct_absorption_at_1_per_μm_eV": 6.49, "onset_above_band_gap_eV": 0.54, "onset_of_direct_absorption_at_10_per_μm_eV": 6.97, "direct_absorption_at_589_nm_per_μm": 0, "efficiency_of_an_ideal_solar_cell_0.5_μm_thick_by_direct_absorption_percent": 0.0}, "ground_state": {"method": "r²SCAN+U", "program": "dft", "energy_above_hull_meV_per_atom": 0, "magnetic_order": "antiferromagnetic", "kind_of_order_is_decided_in_this_method": false}, "notes_on_the_results": {"notes": ["Every transition is moved up by 1.19 eV, which makes the least direct gap 5.94 eV, as in HSE06. That is also its band gap.", "The transition across r²SCAN+U's least direct gap, at Γ, is forbidden or nearly so: its Kane energy 2|p|²/m is under 0.01 eV. The first transition at that point whose mean Kane energy is 1 eV or more lies 2.14 eV higher.", "Direct absorption that is under 1 per μm, but can still matter in a thick piece, begins at the least direct gap of 5.94 eV.", "Some polarisation reaches 1 per μm at 6.41 eV, and at 6.75 eV all of them do, a spread of 0.34 eV. By axis, it is first reached at 6.41 eV across c and 6.75 eV along c.", "Up to 13 eV, the mean ε₂, smoothed, has peaks of 0.37 at 7.0 eV, 1.2 at 9.3 eV and 2.4 at 12.8 eV.", "The remaining notes are on the crystal's structure and ground state.", "The magnetic order is undecided, since the lowest states are too close to rank with confidence.", "The gap depends on the order: in r²SCAN+U and on the same k-points, another state, with a net moment of 5.0 μB per formula unit, has a gap that is 0.16 eV narrower."]}, "run_times": {"this_property": ["HSE06 single point with band energies (30 atoms, 16 k-points, bands at 1 k-point, spin-polarised): 90 s on 16 vCPUs (AMD EPYC).", "r²SCAN+U single point with independent-particle optics, 2 runs (30 atoms, 5×5×5 k-mesh, spin-polarised): 75 s (1 k-point for the optics, 68 empty bands) and 14 min (102 empty bands) on 16 vCPUs (AMD EPYC).", "Together these used 4.6 vCPU-hours."]}}